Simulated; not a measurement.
{"formula": "GaAlN2", "space_group": "I-42d", "property": "lattice thermal conductivity", "of": {"temperature_K": 600}, "method": {"name": "the phonons' Boltzmann equation with three-phonon, four-phonon and isotope scattering, and wave-like tunnelling between branches, on forces from r²SCAN", "program": "The DFT code, phono3py 4.13 and FourPhonon 1.3, with our own scripts for the force constants", "known_error": "In our test of r²SCAN near 300 K on 44 crystals that are bonded in three dimensions, it lay typically 13% above single crystals' measured values and 50% above polycrystals', and one in ten was off by a factor of 2."}, "notes": ["Ga and Al are ordered here on sites with like surroundings, over which a real sample may mix them at random. The conductivity is the ordered model's. Scattering by disorder is left out, so the disordered alloy's may be several times lower, above all where it mixes unlike masses.", "The conductivity is a mean over directions, for the perfect lattice as it is at 0 K, whether or not that survives to this temperature.", "The force constants were fitted to the forces in 140 randomly displaced supercells, with Born charges found by perturbation theory with r²SCAN.", "The strongest bonds set the cubic forces' share, which says little of a loosely held atom.", "The carriers' medians are weighted by the heat that each mode carries, and that of the free path needn't be the product of the other two. These medians follow whichever modes still carry the heat, so more scattering can raise them.", "Branches are counted from the lowest at each wavevector.", "The phonons' mesh has 1,210 wavevectors, and a listed mode's share of the heat is that of all its equivalent wavevectors together. The modes nearest Γ also stand for the longer waves that the mesh misses, so their shares, and those of the lowest frequencies, depend on the mesh.", "Tunnelling between branches is in the conductivity, and is left out of the shares of the heat and of the medians.", "The grains' walls are taken to scatter every phonon. The values by axis within one grain have the bulk crystal's tunnelling.", "Wavevectors q are in the reciprocal axes of the conventional cell.", "The remaining notes are on the crystal's structure and ground state.", "The gap in r²SCAN is typically 20 to 30% too narrow, by our tests."], "caution": "The crystal's structure or ground state is in some doubt; see the notes after the results.", "values": {"conductivity_W_per_m_K": 40, "conductivity_by_axis_W_per_m_K": {"a": 39, "b": 39, "c": 41}, "isotopically_pure_conductivity_W_per_m_K": 40, "conductivity_in_100_nm_grains_W_per_m_K": 18, "conductivity_by_axis_within_one_100_nm_grain_W_per_m_K": {"a": 17, "b": 17, "c": 18}, "frequency_below_which_heat_is_carried_in_100_nm_grains_cm-1": {"50%": 138, "90%": 329}, "percent_of_heat_by_the_lowest_three_branches_in_100_nm_grains": 75, "lattice_thermal_diffusivity_mm2_per_s": 12, "isochoric_heat_capacity_MJ_per_m3_K": 3.36, "heat_carriers": {"median_free_path_nm": 150, "median_speed_km_per_s": 4.9, "median_lifetime_ps": 28, "percent_of_heat_capacity_that_carries_half_the_heat": 0.89}, "frequency_below_which_heat_is_carried_cm-1": {"50%": 103, "90%": 212}, "percent_of_heat_by_frequency_cm-1": {"0 to 50": 12, "50 to 100": 36, "100 to 150": 30, "150 to 200": 12, "200 to 250": 3, "250 to 300": 1, "300 to 350": 3, "over 350": 3}, "percent_of_heat_by_branch": {"1": 35, "2": 27, "3": 25, "4": 1, "5": 2, "6": 1, "7 to 24": 7}, "modes_that_carry_the_most_heat": [{"branch": 3, "at": "q = (1/11, 0, 0)", "equivalent_wavevectors": 4, "frequency_cm-1": 54, "speed_km_per_s": 7.8, "lifetime_ps": 120, "percent_of_heat": 5.1}, {"branch": 3, "at": "q = (1/11, 0, 1/5)", "equivalent_wavevectors": 8, "frequency_cm-1": 91, "speed_km_per_s": 8.5, "lifetime_ps": 42, "percent_of_heat": 3.9}, {"branch": 1, "at": "q = (1/11, 0, 0)", "equivalent_wavevectors": 4, "frequency_cm-1": 38, "speed_km_per_s": 5.6, "lifetime_ps": 160, "percent_of_heat": 3.5}, {"branch": 3, "at": "q = (1/11, 1/11, 0)", "equivalent_wavevectors": 4, "frequency_cm-1": 86, "speed_km_per_s": 8.6, "lifetime_ps": 52, "percent_of_heat": 2.4}, {"branch": 3, "at": "q = (0, 0, 1/5)", "equivalent_wavevectors": 2, "frequency_cm-1": 59, "speed_km_per_s": 7.7, "lifetime_ps": 92, "percent_of_heat": 2.2}, {"branch": 2, "at": "q = (1/11, 0, 0)", "equivalent_wavevectors": 4, "frequency_cm-1": 41, "speed_km_per_s": 5.9, "lifetime_ps": 87, "percent_of_heat": 2.1}, {"branch": 2, "at": "q = (1/11, 1/11, 1/5)", "equivalent_wavevectors": 8, "frequency_cm-1": 55, "speed_km_per_s": 4.8, "lifetime_ps": 78, "percent_of_heat": 2.1}, {"branch": 2, "at": "q = (2/11, 1/11, 1/5)", "equivalent_wavevectors": 16, "frequency_cm-1": 85, "speed_km_per_s": 4.8, "lifetime_ps": 40, "percent_of_heat": 1.8}], "heat_capacity_weighted_anharmonic_linewidth_percent_of_frequency": 0.76, "cubic_forces_at_classical_thermal_displacements_percent_of_harmonic": 18, "four_phonon_percent_of_heat_carrying_phonons_scattering": 4, "tunnelling_percent_of_conductivity": 1}, "structure": {"cell": {"a": 4.432, "c": 8.871}, "sites": [["Ga", "4a", 0, 0, 0], ["Al", "4b", 0, 0, 0.5], ["N", "8d", 0.2626, 0.25, 0.125]], "relaxed_in": "r²SCAN", "starting_structure": "a calculated one from the Alexandria database"}, "ground_state": {"method": "r²SCAN", "program": "dft", "energy_above_hull_meV_per_atom": 14, "magnetic_order": "none"}, "notes_on_the_results": {"notes": ["The conductivity would be 5% higher without four-phonon scattering, and unchanged in the relaxation-time approximation.", "Our own correction for the longest sound waves, which phono3py's mesh samples poorly, gives 13% of the conductivity.", "By the fitted force constants, the lowest optical mode at Γ is 222 cm⁻¹, moving the atoms mostly perpendicular to c, with 89% of its kinetic energy on Ga; and the lowest mode of the waves that double the cell, at q = (1/2, 0, 1/2), is 153 cm⁻¹, with 87% of its kinetic energy on Ga and 11% on N.", "A separate calculation of its harmonic spectrum, by frozen waves, found no imaginary mode at its own wavevectors.", "The remaining notes are on the crystal's structure and ground state.", "Another structure of this formula, one from the Materials Project in space group P3m1, lies 6 meV per atom below the crystal."]}, "run_times": {"this_property": ["Drawing of randomly displaced supercells: 1 s on 4 vCPUs (Intel Xeon).", "r²SCAN single point, 144 runs: from 6 s (32 atoms, 2×2×2 k-mesh) to 24 s (40 atoms, 16 k-points) on 4 vCPUs (AMD EPYC), summing to 24 min.", "r²SCAN DFPT permittivity and Born charges with their ground state (8 atoms, 5×5×5 k-mesh, further k-points of its own for the field's response): 15 s on 4 vCPUs (AMD EPYC).", "phono3py and FourPhonon, phonon Boltzmann transport with three-phonon scattering and randomly sampled four-phonon processes, after a fit of force constants to given forces (8 atoms, 1,210 three-phonon q-points): 2.7 min on 16 vCPUs (AMD EPYC).", "Together these used 2.4 vCPU-hours."]}}